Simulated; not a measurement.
{"reaction": "[Ru(C₃H₂O₄)(H₂O)₄] + C₃H₂O₄²⁻ ⇌ [Ru(C₃H₂O₄)₂(H₂O)₂]²⁻ + 2 H₂O", "what": "Binding of C₃H₂O₄²⁻, to give Ru(II) with 2 × malonate, at a net charge of −2", "ligand": {"name": "malonate", "as_a_neutral_molecule": "C₃H₄O₄", "SMILES_without_its_movable_protons,_and_with_its_donors_numbered": "[O-:1]C(=[O:2])CC([O-:3])=[O:4]"}, "about": "An equilibrium in water at 25 °C and infinite dilution, of the sort that decides what wet etches, cleans and polishes dissolve and keep in solution. A complex here has one central atom, and is given in its lowest form found, with whatever number of bound waters that has. Ions and ligands are crossed to fill series, so many of these species would really precipitate, polymerise or react further, or form too slowly to be seen, and none of that is considered.", "series": ["Binding of C₃H₂O₄²⁻, to give M(II) with 2 × malonate, at a net charge of −2", "Binding of L, with a charge of −2, to give Ru(II) with 2 × L, at a net charge of −2", "Binding of C₃H₂O₄²⁻, to give Ru(II) with n × malonate, at a net charge of +2 − 2n"], "method": {"solvent": "There are two models of the water, both inside a continuum. The fuller one gives each solute 12 explicit outer waters, beyond any that are bound to its centre. The other has no outer waters. The continuum has no hydrogen bonds, and hydrates small or highly charged ions too weakly, so without outer waters a reaction that neutralises charge is often too favourable by many powers of ten.", "structures": "The learned potential OrbMol-v2, with a cheap continuum and corrections from DFT, searched the number of bound waters, the donors, the protons' places, the shape and the conformation. The lowest forms were then relaxed in B3LYP-D4 by PySCF, in C-PCM water with SMD's radii, with def2-SVP on H to F, def2-TZVP on heavier atoms (less the main groups' f functions), and diffuse functions on N, chalcogens and halogens. They were ranked by their free energy in ωB97M-V, the main method, less 8 kJ/mol for each bound water, which is our estimate of its gain from outer waters. The lowest was given outer waters, as were any close second and any likely form with one or two more bound waters, which may last only among outer ones. The lowest of those was then taken, by that method and the potential's vibrations, or by DFT's own where those were in doubt. It's used in every method. The model with no outer waters uses the form from which that cluster was begun, which needn't be its own lowest. Except under its clusters, a species is described below as it is with no outer waters.", "outer_waters": "The learned potential searched about 250 arrangements of the outer waters on that form, and B3LYP-D4 relaxed the whole of the likeliest cluster in which the solute keeps its protons and ligands. Its vibrations are from one-sided differences of DFT's forces, less the potential's estimate of their anharmonic error. A solute X has the chemical potential of X(H₂O)₁₂, less that of (H₂O)₁₂ at a twelfth of the liquid's concentration. One minimum so stands for the liquid's many arrangements. Bound waters may come off as it relaxes, which leaves more than 12 outer ones, and those further ones are subtracted at water's own chemical potential. The solute's conformation isn't searched again among the waters, so it may keep an inner hydrogen bond that they would really open. A free ligand, or an ion with only water's ligands, usually has the mean of two or three independent searches. Any CCSD(T) value with outer waters is ωB97M-V's, plus what CCSD(T) changes in the reaction without them, in which each proton is for this counted as H₃O⁺ less H₂O. There is none if a species has another form among the waters.", "free_energies": "All methods share the terms for nuclear motion: a rigid rotor with B3LYP-D4's unscaled harmonic vibrations, from differences of its forces, with Grimme's free-rotor entropy for modes under about 100 cm⁻¹. Small imaginary wavenumbers, which waters' nearly free turns often give, count as real. The terms include the spin's multiplicity and the symmetry number, which for a complex and its clusters is that of its donors on the nearest ideal polyhedron, halved if it's chiral and its ligand isn't. A linear complex has the whole molecule's, if that is larger. Other forms, conformers and orbital degeneracy aren't counted. Solutes are at 1 mol/L, and water is the pure liquid.", "stand_ins": "So it searched again, with a closed-shell element standing in for the centre, for the forms and outer waters of [Ru(C₃H₂O₄)₂(H₂O)₂]²⁻. DFT relaxed both results with the real element, and the second was taken if it was clearly lower or a new form.", "energies": "Final energies are single points by PySCF, in the def2-TZVPD basis with density fitting, in SMD's continuum of water at 25 °C, with SMD18's radii for Br and I and at least 2 Å for each metal. Elements past Kr have def2's scalar-relativistic core potentials, and there is no other relativity, no spin–orbit coupling and no counterpoise correction. The second continuum is C-PCM, with 1.2 times the van der Waals radii (1.32 Å for H, and at least 2.4 Å for metals) and no surface tensions. The values in a vacuum are on the same structures. There most ions with two or more negative charges don't bind their last electrons, which only the basis holds in. ", "water": "With outer waters, a water molecule's chemical potential is the step from (H₂O)₁₂ to (H₂O)₁₃, by the means of about 16 searches of each. Without them, it's that of one molecule in the continuum, at 55.34 mol/L.", "properties": "Charges, spins and Wiberg's bond orders are of ωB97M-V's orbitals in SMD, in intrinsic atomic orbitals that are built on the free atoms' Hartree–Fock orbitals. The frontier levels are that calculation's too, where the lowest empty one is often a diffuse state, and the dipole is about the centre of mass.", "tests": "Of 464 species that were searched again with twice the starts, 13 came out over 14 kJ/mol lower with outer waters, which is 2.5 powers of ten in a constant, and 13 as much higher. The largest fall was 25 kJ/mol. Of 925 searches of outer waters on ions that had several, 1 ended over 25 kJ/mol above their middle one, or the lower of two. Such a stray is left out, but wouldn't be noticed in a complex with a ligand, which nearly always has only one. In 189 reactions with no outer waters, ωB97M-V/def2-QZVPPD was 2.9 kJ/mol from the main method on average (4.2% of their free energies' mean size). In 189 reactions with no outer waters, ωB97M-V by Psi4 was 0.9 kJ/mol from the main method on average (1.3% of their free energies' mean size).", "runs": "The runs below include those on rival forms, whose warnings needn't apply to the forms that are used."}, "results": [{"model": "with 12 outer waters", "equation": "[Ru(C₃H₂O₄)(H₂O)₄] + C₃H₂O₄²⁻ ⇌ [Ru(C₃H₂O₄)₂(H₂O)₂]²⁻ + 2 H₂O", "known_error": "Against 553 binding constants that were measured, or follow from measured constants, ωB97M-V's values with 12 outer waters were 2.5 powers of ten off on average (50% of their mean size), with a mean error of +1.8. The other methods' average misses were: PBE0-D3(BJ) 3.3, r²SCAN-D4 2.9, CCSD(T) 2.5 (on 131). Between like-charged cases that differ only in the ion or the ligand, the 2741 changes were off by 67% of their measured mean size, and 92% of the 1754 of a power of ten or more had the right sign. Within one oxidation state, the 2708 changes were off by 67% of their measured mean size, and 92% of the 1736 of a power of ten or more had the right sign. The check of ωB97M-V, whose marks were 2 powers of ten, 50% and 85%, was missed. For the 172 with a ligand that we class, like this one, as binding by two donors, the mean error was +2.3, with a standard deviation of 1.8. For the 9 with this case's charges, the mean error was +1.2, with a standard deviation of 2.5. For the 6 with this ligand, the mean error was +1.2, with a standard deviation of 2.1. Too few have this ion to give an error for those.", "scatter": "Independent searches of one solute's outer waters scatter by about 6 kJ/mol, which here is a standard deviation of about 1.5 in the value.", "log₁₀ K of binding": {"ωB97M-V": 3.1, "PBE0-D3(BJ)": 3.8, "r²SCAN-D4": 4.6}, "agreement": "The 3 methods agree in sign, and span 1.5, or 48% of ωB97M-V's value. They share the structures and the model of the water, whose errors aren't in that spread."}, {"model": "with no outer waters", "equation": "[Ru(C₃H₂O₄)(H₂O)₄] + C₃H₂O₄²⁻ ⇌ [Ru(C₃H₂O₄)₂(H₂O)₂]²⁻ + 2 H₂O", "known_error": "Against 553 binding constants that were measured, or follow from measured constants, ωB97M-V's values with no outer waters were 9.3 powers of ten off on average (185% of their mean size), with a mean error of +9.3. The other methods' average misses were: PBE0-D3(BJ) 10.0, r²SCAN-D4 10.1, LC-ωPBE-D3(BJ) 10.4, CCSD(T) 9.1 (on 188). Between like-charged cases that differ only in the ion or the ligand, the 2741 changes were off by 121% of their measured mean size, and 93% of the 1754 of a power of ten or more had the right sign. Within one oxidation state, the 2708 changes were off by 120% of their measured mean size, and 93% of the 1736 of a power of ten or more had the right sign. The check of ωB97M-V, whose marks were 2 powers of ten, 50% and 85%, was missed. For the 172 with a ligand that we class, like this one, as binding by two donors, the mean error was +9.8, with a standard deviation of 4.6. For the 9 with this case's charges, the mean error was +9.2, with a standard deviation of 4.6. For the 6 with this ligand, the mean error was +11.8, with a standard deviation of 3.9. Too few have this ion to give an error for those.", "log₁₀ K of binding": {"ωB97M-V": 11.2, "PBE0-D3(BJ)": 11.0, "r²SCAN-D4": 13.0, "LC-ωPBE-D3(BJ)": 10.7}, "agreement": "The 4 methods agree in sign, and span 2.3, or 21% of ωB97M-V's value. They share the structures and the model of the water, whose errors aren't in that spread.", "in_another_continuum": {"ωB97M-V in C-PCM": 14.9}}], "free_energy's_parts_kJ_per_mol": {"ωB97M-V energy in a vacuum": -320.2, "ωB97M-V SMD solvation": 261.9, "B3LYP-D4 nuclear motion, with spin and symmetry": -6.0, "total with no outer waters": -64.2, "ωB97M-V change to the model with outer waters": 46.4, "total with 12 outer waters": -17.8}, "species": [{"species": "[Ru(C₃H₂O₄)(H₂O)₄]", "spin": "singlet", "spins_tried": ["singlet"], "coordination_number": 6, "shape": "octahedral", "opposite_each_other": ["H₂O and H₂O", "H₂O and carboxyl O of C₃H₂O₄", "H₂O and carboxyl O of C₃H₂O₄"], "bonds_to_the_centre": [{"donor": "carboxyl O of C₃H₂O₄", "B3LYP-D4_lengths_Å": [2.069, 2.07], "ωB97M-V_bond_orders": [0.37, 0.37]}, {"donor": "H₂O", "B3LYP-D4_lengths_Å": [2.143, 2.15, 2.174, 2.175], "ωB97M-V_bond_orders": [0.28, 0.28, 0.25, 0.25]}], "ωB97M-V_charges_e": {"Ru": 0.9, "C₃H₂O₄": -1.52, "H₂O, on average": 0.16}, "most_positive_proton": {"on": "O", "ωB97M-V_charge_e": 0.433, "B3LYP-D4_bond_length_Å": 0.972}, "ωB97M-V_levels_eV": {"highest filled": -7.689, "lowest empty": 0.554}, "ωB97M-V_dipole_D": 20.24, "ωB97M-V_SMD_solvation_energy_kJ_per_mol": -262.4, "B3LYP-D4_zero_point_energy_kJ_per_mol": 408.7, "symmetry_number": 2, "searched": {"relaxations by the learned potential": 660, "constitutions ranked by DFT": 56, "forms that DFT began to relax": 9}, "other_forms": [{"form": "[Ru(C₃H₂O₄)(H₂O)₅]", "spin": "singlet", "shape": "octahedral", "donors": {"carboxyl O of C₃H₂O₄": 1, "H₂O": 5}, "free_energy_above_it_with_no_outer_waters_kJ_per_mol": {"ωB97M-V": 18.9, "PBE0-D3(BJ)": 17.4, "r²SCAN-D4": 15.8, "LC-ωPBE-D3(BJ)": 22.0}}], "forms_compared_with_outer_waters": {"about": "Each is from its own search, and as DFT left it. Their free energies are by ωB97M-V and the learned potential's vibrations, and are unsure by about 10 kJ/mol. ", "forms": [{"form": "[Ru(C₃H₂O₄)(H₂O)₄]", "spin": "singlet", "shape": "octahedral", "donors": {"carboxyl O of C₃H₂O₄": 2, "H₂O": 4}, "free_energy_kJ_per_mol": 0}, {"form": "[Ru(C₃H₂O₄)(H₂O)₅]", "spin": "singlet", "shape": "octahedral", "donors": {"carboxyl O of C₃H₂O₄": 1, "H₂O": 5}, "free_energy_kJ_per_mol": 14}]}, "its_clusters_with_outer_waters": [{"hydrogen_bonds_given_to_the_outer_waters": 8, "hydrogen_bonds_taken_from_them": 8, "ωB97M-V_charge_on_them_e": 0.08, "B3LYP-D4_bonds_to_the_centre_Å": {"carboxyl O of C₃H₂O₄": [2.075, 2.084], "H₂O": [2.144, 2.16, 2.164, 2.185]}, "ωB97M-V_chemical_potential_less_that_with_no_outer_waters_kJ_per_mol": -44.7}]}, {"species": "C₃H₂O₄²⁻", "spin": "singlet", "ωB97M-V_most_negative_donor's_charge_e": -0.79, "ωB97M-V_levels_eV": {"highest filled": -9.178, "lowest empty": 1.145}, "ωB97M-V_dipole_D": 4.65, "ωB97M-V_SMD_solvation_energy_kJ_per_mol": -908.0, "B3LYP-D4_zero_point_energy_kJ_per_mol": 134.9, "symmetry_number": 1, "searched": {"relaxations by the learned potential": 176, "constitutions ranked by DFT": 1, "forms that DFT began to relax": 2}, "its_clusters_with_outer_waters": [{"hydrogen_bonds_given_to_the_outer_waters": 0, "hydrogen_bonds_taken_from_them": 9, "ωB97M-V_charge_on_them_e": -0.65, "ωB97M-V_chemical_potential_less_that_with_no_outer_waters_kJ_per_mol": -29.5}, {"hydrogen_bonds_given_to_the_outer_waters": 0, "hydrogen_bonds_taken_from_them": 9, "ωB97M-V_charge_on_them_e": -0.65, "ωB97M-V_chemical_potential_less_that_with_no_outer_waters_kJ_per_mol": -34.2}, {"hydrogen_bonds_given_to_the_outer_waters": 0, "hydrogen_bonds_taken_from_them": 9, "ωB97M-V_charge_on_them_e": -0.63, "ωB97M-V_chemical_potential_less_that_with_no_outer_waters_kJ_per_mol": -34.3}]}, {"species": "[Ru(C₃H₂O₄)₂(H₂O)₂]²⁻", "spin": "singlet", "spins_tried": ["singlet"], "coordination_number": 6, "shape": "octahedral", "opposite_each_other": ["H₂O and carboxyl O of C₃H₂O₄", "H₂O and carboxyl O of C₃H₂O₄", "carboxyl O of C₃H₂O₄ and carboxyl O of C₃H₂O₄"], "bonds_to_the_centre": [{"donor": "carboxyl O of C₃H₂O₄", "B3LYP-D4_lengths_Å": [2.085, 2.085, 2.103, 2.103], "ωB97M-V_bond_orders": [0.35, 0.35, 0.32, 0.32]}, {"donor": "H₂O", "B3LYP-D4_lengths_Å": [2.181, 2.181], "ωB97M-V_bond_orders": [0.24, 0.24]}], "ωB97M-V_charges_e": {"Ru": 0.86, "C₃H₂O₄, on average": -1.57, "H₂O, on average": 0.14}, "most_positive_proton": {"on": "O", "ωB97M-V_charge_e": 0.429, "B3LYP-D4_bond_length_Å": 0.971}, "ωB97M-V_levels_eV": {"highest filled": -7.165, "lowest empty": 0.773}, "ωB97M-V_dipole_D": 16.29, "ωB97M-V_SMD_solvation_energy_kJ_per_mol": -846.9, "B3LYP-D4_zero_point_energy_kJ_per_mol": 418.5, "symmetry_number": 1.0, "searched": {"relaxations by the learned potential": 616, "constitutions ranked by DFT": 63, "forms that DFT began to relax": 18}, "other_forms": [{"form": "[Ru(C₃H₂O₄)₂(H₂O)₃]²⁻", "spin": "singlet", "shape": "octahedral", "donors": {"carboxyl O of C₃H₂O₄": 3, "H₂O": 3}, "free_energy_above_it_with_no_outer_waters_kJ_per_mol": {"ωB97M-V": 18.9, "PBE0-D3(BJ)": 12.3, "r²SCAN-D4": 14.8, "LC-ωPBE-D3(BJ)": 16.9}}], "B3LYP-D4_harmonic_wavenumbers_cm⁻¹": "42 43 51 79 96 98 100 104 114 123 136 144 186 199 204 218 250 290 311 318 320 349 353 441 448 452 459 521 534 572 575 627 647 651 652 732 732 829 830 952 953 965 966 967 967 1162 1163 1286 1288 1361 1367 1400 1401 1435 1443 1580 1582 1584 1589 1590 1606 3065 3066 3158 3158 3734 3736 3808 3809", "B3LYP-D4_atoms_Å": "Ru 0.000 0.000 0.000; O -1.802 1.013 -0.270; C -2.650 0.734 -1.186; O -3.755 1.314 -1.281; C -2.281 -0.332 -2.218; C -1.876 -1.688 -1.638; O -0.919 -1.720 -0.789; O -2.472 -2.717 -2.025; H -1.409 0.050 -2.773; H -3.112 -0.466 -2.918; O 0.813 0.587 -1.828; C 1.088 1.798 -2.133; O 1.643 2.112 -3.210; C 0.695 2.902 -1.152; C 1.230 2.732 0.271; O 0.965 1.644 0.889; O 1.883 3.664 0.790; H 1.011 3.873 -1.548; H -0.405 2.889 -1.082; O -0.786 -0.647 1.929; O 1.860 -1.085 0.344; H -1.196 -1.526 1.871; H -0.103 -0.733 2.613; H 1.746 -1.888 0.878; H 2.498 -0.545 0.838", "forms_compared_with_outer_waters": {"about": "Each is from its own search, and as DFT left it. Their free energies are by ωB97M-V and the learned potential's vibrations, and are unsure by about 10 kJ/mol. ", "forms": [{"form": "[Ru(C₃H₂O₄)₂(H₂O)₂]²⁻", "spin": "singlet", "shape": "octahedral", "donors": {"carboxyl O of C₃H₂O₄": 4, "H₂O": 2}, "free_energy_kJ_per_mol": 0}, {"form": "[Ru(C₃H₂O₄)₂(H₂O)₃]²⁻", "spin": "singlet", "shape": "octahedral", "donors": {"carboxyl O of C₃H₂O₄": 3, "H₂O": 3}, "free_energy_kJ_per_mol": 9}]}, "its_clusters_with_outer_waters": [{"hydrogen_bonds_given_to_the_outer_waters": 3, "hydrogen_bonds_taken_from_them": 10, "ωB97M-V_charge_on_them_e": -0.49, "B3LYP-D4_bonds_to_the_centre_Å": {"carboxyl O of C₃H₂O₄": [2.082, 2.088, 2.094, 2.1], "H₂O": [2.162, 2.166]}, "ωB97M-V_chemical_potential_less_that_with_no_outer_waters_kJ_per_mol": -49.0}], "the_first_cluster's_B3LYP-D4_atoms_Å": "Ru 0.000 0.000 0.000; O -1.632 1.149 -0.592; C -2.446 0.819 -1.521; O -3.443 1.515 -1.825; C -2.174 -0.451 -2.325; C -1.927 -1.725 -1.525; O -1.095 -1.687 -0.557; O -2.515 -2.781 -1.857; H -1.253 -0.267 -2.902; H -2.994 -0.616 -3.031; O 0.965 0.183 -1.850; C 1.430 1.278 -2.308; O 2.141 1.324 -3.343; C 1.085 2.581 -1.598; C 1.432 2.645 -0.116; O 1.105 1.670 0.633; O 1.986 3.678 0.338; H 1.551 3.421 -2.120; H -0.009 2.700 -1.659; O -0.902 -0.185 1.957; O 1.643 -1.256 0.642; H -1.010 -1.141 2.167; H -0.271 0.196 2.619; H 1.526 -2.185 0.315; H 1.687 -1.325 1.609; O -3.906 4.020 -0.864; H -3.753 3.100 -1.208; H -4.844 4.045 -0.623; O -1.108 -4.899 -0.834; H -1.514 -5.141 0.013; H -1.664 -4.148 -1.172; O 1.325 -3.723 -0.449; H 0.447 -4.182 -0.523; H 1.980 -4.417 -0.283; O 0.246 3.459 4.543; H 0.137 3.945 3.682; H -0.649 3.401 4.912; O -2.097 3.240 1.125; H -2.764 3.704 0.574; H -1.870 2.464 0.559; O -1.297 -2.909 1.860; H -0.492 -3.420 2.035; H -1.236 -2.667 0.905; O 0.004 4.667 2.120; H 0.779 4.390 1.587; H -0.755 4.175 1.715; O 2.505 5.913 -1.152; H 2.411 6.635 -0.514; H 2.307 5.095 -0.632; O 3.383 -1.014 -4.202; H 2.775 -1.670 -3.801; H 2.970 -0.161 -3.934; O 1.059 1.107 3.304; H 1.234 1.456 2.400; H 0.758 1.894 3.817; O 3.314 3.615 -4.273; H 2.878 2.796 -3.932; H 3.745 3.338 -5.095; O 1.264 -2.343 -2.905; H 1.361 -2.882 -2.092; H 1.120 -1.429 -2.566"}], "run_times": ["a search by a learned potential (OrbMol-v2, with a cheap continuum), with single points by B3LYP-D4 in C-PCM water in PySCF (25 atoms): 330 s on 16 vCPUs (Intel Xeon).", "relaxation of the likeliest forms by B3LYP-D4 in C-PCM water, in PySCF (25 atoms): 1,165 s on 8 vCPUs (AMD EPYC).", "a search by a learned potential (OrbMol-v2, with a cheap continuum), with single points and forces by B3LYP-D4 in C-PCM water in PySCF, 3 runs (25 to 31 atoms): 556 to 1,328 s each on 16 vCPUs (AMD EPYC).", "a search by a learned potential (OrbMol-v2, with a cheap continuum), with single points by B3LYP-D4 in C-PCM water in PySCF, 2 runs (3 to 9 atoms): 18 to 68 s each on 8 vCPUs (AMD EPYC).", "relaxation of the likeliest forms by B3LYP-D4 in C-PCM water, in PySCF, 2 runs (3 to 9 atoms): 17 to 71 s each on 4 vCPUs (AMD EPYC).", "vibrations by B3LYP-D4 in C-PCM water, in PySCF, 2 runs (3 to 9 atoms): 5 to 139 s each on 4 vCPUs (AMD EPYC).", "def2-TZVPD single points in PySCF, in four functionals in SMD water, and in ωB97M-V also in C-PCM and a vacuum, 7 runs (3 to 25 atoms): 11 to 1,258 s each on 4 vCPUs (AMD EPYC).", "vibrations by B3LYP-D4 in C-PCM water, in PySCF, 4 runs (22 to 28 atoms): 578 to 2,333 s each on 16 vCPUs (AMD EPYC).", "a search of outer waters by a learned potential (OrbMol-v2, with a cheap continuum), 7 runs (45 to 64 atoms): 874 to 1,364 s each on 32 vCPUs (AMD EPYC, Intel Xeon).", "relaxation with outer waters by B3LYP-D4 in C-PCM water, in PySCF, 4 runs (45 to 58 atoms): 764 to 1,092 s each on 16 vCPUs (AMD EPYC, Intel Xeon).", "def2-TZVPD single points in PySCF, in three functionals in SMD water, 3 runs (58 to 61 atoms): 1,188 to 2,910 s each on 32 vCPUs (AMD EPYC).", "relaxation with outer waters by B3LYP-D4 in C-PCM water, in PySCF, 5 runs (61 to 64 atoms): 740 to 2,464 s each on 32 vCPUs (AMD EPYC, Intel Xeon).", "vibrations with outer waters by B3LYP-D4 in C-PCM water, in PySCF, 10 runs (45 to 61 atoms): 1,426 to 6,721 s each on 32 vCPUs (AMD EPYC, Intel Xeon).", "def2-TZVPD single points in PySCF, in three functionals in SMD water, 3 runs (45 atoms): 601 to 664 s each on 16 vCPUs (AMD EPYC).", "relaxation of the likeliest forms by B3LYP-D4 in C-PCM water, in PySCF, 2 runs (31 atoms): 1,208 to 1,382 s each on 16 vCPUs (AMD EPYC).", "a search by a learned potential (OrbMol-v2, with a cheap continuum and a closed-shell stand-in for the centre), with single points and forces by B3LYP-D4 in C-PCM water in PySCF (31 atoms): 1,975 s on 16 vCPUs (AMD EPYC).", "def2-TZVPD single points in PySCF, in four functionals in SMD water, and in ωB97M-V also in C-PCM and a vacuum, 5 runs (25 to 31 atoms): 943 to 1,566 s each on 8 vCPUs (AMD EPYC, Intel Xeon).", "a search of outer waters by a learned potential (OrbMol-v2, with a cheap continuum), with a closed-shell stand-in for the centre, 2 runs (61 to 64 atoms): 1,708 to 2,075 s each on 32 vCPUs (AMD EPYC).", "def2-TZVPD single points in PySCF, in three functionals in SMD water (64 atoms): 1,381 s on 60 vCPUs (Intel Xeon)."]}